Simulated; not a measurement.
{"formula": "CaAg2V4O12", "space_group": "P4/nbm", "property": "band gap under pressure", "method": {"name": "r²SCAN, from cells of slightly less and more volume with the shape and atoms relaxed, at 0 K", "program": "dft", "known_error": "In our tests of r²SCAN on nine mostly stiff crystals without moments, the gap's dE/d ln V was on average 1.0 eV from the measured one and its dE/dP 7 meV per GPa, though a soft crystal's error per GPa can be many times that."}, "notes": ["The remaining notes are on the crystal's structure and ground state.", "r²SCAN puts Cu's and Ag's filled d levels too high, so such a compound's gap is typically 0.8 to 1.5 eV too narrow, and can close."], "structure": {"origin_choice": 2, "cell": {"a": 10.337, "c": 4.972}, "sites": [["Ag", "4e", 0, 0, 0], ["Ca", "2a", 0.25, 0.25, 0], ["V", "8l", 0.5267, 0.25, 0.5], ["O", "8m", 0.1299, 0.8701, 0.353], ["O", "16n", 0.0606, 0.1815, 0.2596]], "relaxed_in": "r²SCAN", "starting_structure": "a calculated one from the Materials Project"}, "values": {"gap_slope_with_pressure_meV_per_GPa": -59.7, "gap_slope_with_log_volume_eV": 3.9, "least_direct_gap_slope_with_log_volume_eV": 4.23, "hydrostatic_bulk_modulus_GPa": 65.4}, "ground_state": {"method": "r²SCAN", "program": "dft", "energy_above_hull_meV_per_atom": 0, "band_gap_eV": 2.0, "magnetic_order": "none"}, "notes_on_the_results": {"notes": ["With 2% less and more volume (steps of 0.02 in ln V), and the shape and atoms relaxed, the pressure changes by +1.37 and −1.24 GPa, which is a bulk modulus of 65.4 GPa. Each 1% of volume changes a by 0.31% and c by 0.38%.", "The r²SCAN gap changes by −77 meV when squeezed and by +79 meV when stretched, so dE/d ln V is 3.90 eV and dE/dP is −59.7 meV per GPa.", "The least direct gap changes by −84 meV when squeezed and by +85 meV when stretched, so its dE/d ln V is 4.23 eV and its dE/dP is −64.7 meV per GPa."]}, "run_times": {"this_property": ["r²SCAN relaxation in a fixed cell, 5 runs (38 atoms, 72 k-points): from 14 s (1 step) to 45 s (5 steps) on 16 vCPUs (AMD EPYC), summing to 2.2 min.", "r²SCAN single point with band energies, 3 runs (38 atoms, 24 k-points, bands at 11 k-points): 10 to 13 s each on 16 vCPUs (AMD EPYC), summing to 36 s.", "Together these used 45 vCPU-minutes."]}}